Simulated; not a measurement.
{"property": "core-level binding energies and their shifts (XPS)", "surface": "bare monoclinic ZrO₂(-111)", "species": "SiH4 (silane), adsorbed whole. Its Si is bonded to 1 O of the surface; 2 of its H are each bonded to 1 Zr of the surface.", "structure_from": "r²SCAN+rVV10 in our DFT code relaxed it, after a search with a learned potential. It's the lowest structure found in which the adsorbate stays whole, but the search also met a lower product of a reaction. In that functional it lies at -0.70 eV from the clean slab and the free adsorbate.", "series": ["Core levels after adsorption of the hydrides of Si, P, S and Cl on bare monoclinic ZrO₂(-111), changing the element", "Core levels after adsorption of the chlorosilanes on bare monoclinic ZrO₂(-111), changing the number of Cl", "Core levels after adsorption of the methylsilanes on bare monoclinic ZrO₂(-111), changing the number of methyl groups", "Core levels after adsorption of the dimethylaminosilanes on bare monoclinic ZrO₂(-111), changing the number of amino groups", "Core levels after adsorption of SiHx on bare monoclinic ZrO₂(-111), changing the number of H", "Core levels after adsorption of the compounds SiX4 on bare monoclinic ZrO₂(-111), changing the ligands", "Core levels after adsorption of the compounds MH4 on bare monoclinic ZrO₂(-111), changing the central atom M", "Core levels after adsorption of SiH4 on bare oxides, changing the oxide", "Core levels after adsorption of SiH4 on monoclinic ZrO₂(-111), changing how the surface is ended"], "slab": "The slab was cut from the bulk crystal, with 3 trilayers, of which the lowest is held. Its back is bare and relaxed. Here its cell has 72 O, 36 Zr, Si and 4 H in all, on 1.33 nm², which makes 0.75 of the added species per nm².", "definition": "A binding energy is the energy that takes one electron out of that atom's core shell, with the other electrons relaxed and the nuclei held, as in the main line of an X-ray photoelectron spectrum (XPS). It counts from the clean face's vacuum level, with the substrate's own lines held where they are on the clean face, as spectra are aligned in practice. A measured spectrum counts from the sample's Fermi level, and so lies several eV lower, so it's the distances between the lines here, the substrate's included, that compare with one. A shift is this line less the other, so that a positive one is a higher binding energy. Its initial-state part is the change in the depth of the shell's Kohn–Sham level without a hole, and its final-state part is the rest, which is negative where the hole is better screened. Satellites, multiplets and vibrations are left out.", "method": "Plane-wave PAW DFT in VASP 6.6.1, in r²SCAN, HSE06 and PBEsol, all on that one structure, with a cutoff of 450 eV, real-space projectors, Gaussian smearing of 0.05 eV, the Γ point, and the Coulomb kernel cut off across the vacuum. The PAW files are O, Zr_sv, Si_GW and H. Each energy is the difference of two self-consistent total energies, with and without the hole (ΔSCF). The hole is spherical and has no spin, and the rest of the core is frozen. The runs have no spin. The electron leaves the slab. Our own classical correction turns the thin slab, with a hole in every cell, into a thick solid with one hole. It treats the hole as a charge in a layered dielectric (after Komsa and Pasquarello, Phys. Rev. Lett. 110, 095505, 2013), whose permittivity is the slab's own answer to a field in r²SCAN. With a hole the bands' fillings are held, with few or no empty bands, so VASP's warnings of too few bands and of their order are expected. The energy is minimised until a step gains under 3 meV, or for at most 16 steps (twice, if those still gain over 30), in PBEsol from the ground state's orbitals, and then in each other functional from the last one's. That aims at the state which grows out of the ground state, though where the hole pulls an empty level down, electrons can drift into it. Charges are Bader's, from critic2, and count the hole's own. They're only a rough guide to a shift, since a hole makes its atom's basin swell, and the border between two atoms of one element moves easily. So a species' gain of Bader electrons overstates what the hole draws from the slab, most of all where its atom is bonded to the surface. A bond here is a distance within about 0.4 Å of the sum of two covalent radii.", "scale": "The calculation gives only differences, so each functional is made to match one measured line of each element, which no shift depends on: Si 2p3/2 at 107.1 eV in SiH4 gas (our estimate from the 107.3 eV that Ozaki et al., 2016 give for Si 2p, which we take for the doublet's centre); O 1s at 539.9 eV in H2O gas (as given by Ozaki et al., 2016); Zr 3d5/2 at 178.8 eV from the Fermi level in zirconium (as given by the X-Ray Data Booklet), with HSE06 made to match r²SCAN on ZrCl4 gas instead. ", "known_errors": "Our lab check was on OH, water and small molecules on oxides, half of them on TiO₂. r²SCAN missed 14 measured shifts between two lines of one element in one sample by 0.30 eV on average, or 11% of their mean size (HSE06 by 0.31 eV and PBEsol by 0.29 eV), and by 1.1 at most, and had the right sign in 14 of the 14 of 0.2 eV or more. It missed 4 distances between lines of unlike elements by 0.34 eV on average, or 0.16% (HSE06 by 0.26 eV and PBEsol by 0.53 eV), and by 0.5 at most. That met our own marks. It had no case like this one, with such a species on this sort of substrate, so these values' errors may be larger. A transition metal's own line in a compound is less sure: r²SCAN missed 6 measured shifts of Ti, Cr, Fe and Co between gases by 0.45 eV on average, or 18% (HSE06 by 0.30 eV). The scale of Zr is set in a metallic crystal, and carries over to other materials less well. On such scales r²SCAN's binding energies of gases were off from measurements by -0.1 to +0.1 eV for Sn, -1.2 to -0.3 eV for Ti, -1.1 to -0.3 eV for Cr, +0.3 to +0.4 eV for Fe and +0.2 to +0.9 eV for Co (at most 0.3%), and no other element was tested. A distance between such a line and another element's has that error too, and shifts between like compounds should be surer. On the molecules by which we chose the PAW files, r²SCAN's shifts differed on average from those of all-electron PySCF, whose whole core relaxes, by 0.18 eV for Si (7%; 6 molecules; 0.11 eV in the final-state part alone), 0.03 eV for O (2%; 8 molecules; 0.05 eV in the final-state part alone) and 0.05 eV for Zr (2%; 4 molecules; 0.05 eV in the final-state part alone). In tests on a few insulators and semiconductors, a line moved by 0.03 eV on average and 0.16 at most with the holes twice as far apart, at the same coverage (21 holes, in PBEsol); by 0.03 eV on average and 0.10 at most with a thicker slab (9 holes, in PBEsol); by 0.01 eV on average and 0.08 at most with a finer k-mesh (15 holes, in PBEsol); by 0.03 eV on average and 0.13 at most with a cutoff of 600 eV and exact projectors (9 holes, in r²SCAN). Between our thin slabs of one compound, the distance of the substrate's own lines from each other varies by up to about 0.4 eV (0.7 in SrTiO₃). No shift of a surface species from a free molecule was checked against measurements, and such a one also has the error of the face's vacuum level. The lines are for this coverage, and include the field of the species in the other cells. In three PBEsol tests outside metals, a quarter of the coverage moved a line by 0.14 to 0.37 eV, or 14 to 27% of the species' change to the vacuum level. A line also depends on its structure: bonds 0.02 Å shorter moved one molecule's Hf 4f by 0.22 eV.", "substrate": {"about": "Its own lines are of a hole on one atom near the clean slab's middle, which is only 4 Å under its outermost atoms, moved by their initial-state shifts to the mean of that element's atoms there.", "binding_energy_eV": {"Zr 3d5/2": {"r²SCAN": 186.73, "HSE06": 186.76, "PBEsol": 186.43}, "O 1s": {"r²SCAN": 535.15, "HSE06": 535.18, "PBEsol": 535.34}}, "standard_deviation_of_those_atoms'_levels_in_r²SCAN_eV": {"Zr": 0.09, "O": 0.29}, "electronic_permittivity_in_the_slab's_middle_in_r²SCAN": 4.9, "change_of_the_vacuum_level_from_the_clean_face's_in_r²SCAN_eV": 0.33}, "lines": [{"line": "Si 2p3/2", "atom": "Si1", "which_is": "Si in SiH4, bonded to 4 H, and to O of the surface", "atoms_like_it_with_itself": 1, "bond_lengths_ang": {"H": [1.48, 1.52, 1.59, 1.64], "surface O": [1.73]}, "height_over_the_clean_face's_outermost_heavy_atom_ang": 1.1, "binding_energy_eV": {"r²SCAN": 105.56, "HSE06": 105.64, "PBEsol": 105.49}, "shifts": [{"from": "free SiH4's Si bonded to 4 H", "eV": {"r²SCAN": -1.54, "HSE06": -1.46, "PBEsol": -1.61}, "initial-state_part_in_r²SCAN_eV": 0.41, "final-state_part_in_r²SCAN_eV": -1.95}], "in_r²SCAN": {"bader_charge_without_and_with_the_hole_e": [2.78, 2.06], "species'_gain_of_bader_electrons_with_the_hole": 0.4, "correction_for_the_hole's_images_already_included_eV": 2.44}}, {"line": "O 1s", "atom": "O2", "which_is": "surface O bonded to 2 Zr, and to Si of the species", "atoms_like_it_with_itself": 1, "bond_lengths_ang": {"Zr": [2.08, 2.21], "species Si": [1.73]}, "height_over_the_clean_face's_outermost_heavy_atom_ang": 0.0, "binding_energy_eV": {"r²SCAN": 535.1, "HSE06": 535.08, "PBEsol": 535.27}, "shifts": [{"from": "the substrate's own line", "eV": {"r²SCAN": -0.05, "HSE06": -0.09, "PBEsol": -0.07}, "initial-state_part_in_r²SCAN_eV": -0.52, "final-state_part_in_r²SCAN_eV": 0.47}], "in_r²SCAN": {"bader_charge_without_and_with_the_hole_e": [-1.45, -0.88], "correction_for_the_hole's_images_already_included_eV": 2.26}}, {"line": "Zr 3d5/2", "atom": "Zr3", "which_is": "surface Zr bonded to H and 6 O", "atoms_like_it_with_itself": 2, "bond_lengths_ang": {"H": [2.05], "O": [2.07, 2.1, 2.14, 2.21, 2.22, 2.22]}, "height_over_the_clean_face's_outermost_heavy_atom_ang": -0.9, "binding_energy_eV": {"r²SCAN": 186.58, "HSE06": 186.6, "PBEsol": 186.25}, "shifts": [{"from": "the substrate's own line", "eV": {"r²SCAN": -0.15, "HSE06": -0.16, "PBEsol": -0.18}, "initial-state_part_in_r²SCAN_eV": -0.15, "final-state_part_in_r²SCAN_eV": 0.0}], "in_r²SCAN": {"bader_charge_without_and_with_the_hole_e": [2.6, 2.61], "range_of_the_like_atoms'_initial-state_shifts_from_this_one_eV": [0.0, 0.12], "correction_for_the_hole's_images_already_included_eV": 2.2}}], "agreement_of_the_functionals": {"shifts_whose_sign_they_agree_on": 2, "shifts_whose_sign_they_disagree_on": 0, "other_shifts_within_0.1_eV_of_zero_in_one_or_more": 1, "their_mean_span": "0.07 eV, or 13% of the shifts' mean size"}, "clean_face's_top_atoms'_binding_energies_in_r²SCAN_eV": ["O bonded to 2 Zr, 0.0 Å deep: 534.21", "Zr bonded to 6 O, 1.4 Å deep: 186.75", "O bonded to 3 Zr, 0.4 Å deep: 534.88", "Zr bonded to 7 O, 1.4 Å deep: 186.50", "O bonded to 4 Zr, 2.1 Å deep: 535.05", "O bonded to 3 Zr, 0.9 Å deep: 534.73", "O bonded to 3 Zr, 2.5 Å deep: 534.99"], "structure": {"about": "In Å, with z along the outward normal. The atoms with lines are numbered, and the rest of the species and the slab's nearest atoms follow.", "cell_ang": [[11.97, 0.0, 0.0], [-4.981, 11.115, 0.0], [0.0, 0.0, 22.0]], "atoms": ["Si1 0.00 0.00 0.00", "O2 -0.01 -1.31 -1.12", "Zr3 -1.88 -0.60 -2.06", "H 1.37 0.53 -0.60", "H -0.35 1.44 0.36", "H 0.39 -0.63 1.28", "H -1.63 -0.24 -0.05", "O -0.86 -1.55 -3.58", "Zr 0.93 -2.36 -2.65", "O -0.55 1.00 -2.29", "O -3.64 -0.53 -3.29", "Zr 1.48 1.57 -2.49", "O -2.98 -2.50 -1.66", "O -2.94 1.31 -1.64", "O 3.46 1.19 -1.76", "O 1.91 -0.42 -3.10", "O -0.30 -3.97 -2.15", "O 2.76 -2.43 -1.60", "O 0.34 3.36 -2.18", "Zr -1.70 2.83 -2.30", "Zr -4.86 -2.12 -2.56", "Zr 3.96 -0.86 -2.30", "Zr -4.80 1.40 -2.58"]}, "run_times": ["the ground state of a slab in VASP, in PBEsol and then r²SCAN and then HSE06, with its answer to a field (113 atoms): 2,625 s on 16 vCPUs (AMD EPYC).", "a core hole of a slab in VASP, in PBEsol and then r²SCAN and then HSE06, 3 runs (113 atoms): 1,309 to 2,413 s each on 16 vCPUs (AMD EPYC, Intel Xeon)."]}